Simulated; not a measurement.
{"series": "Crystals of M(hfac)3(C4H6N2)2 (hfac is FC(F)(F)C(=O)C=C([O-])C(F)(F)F; C4H6N2 is Cn1ccnc1)", "what_changes": "the metal M, or the crystal's form", "about": "These values are gathered from the members' own records, and the series may have further members that aren't given here. A pair of members is compared in the methods that have both. The methods disagree on it if two put it in opposite orders, each by more than any stated margin, and it's otherwise too close to tell if one is within that margin. Signs are counted likewise. A percentage is null where the mean size is within the margin. Agreement between methods doesn't show that they're right.", "quantities": [{"quantity": "the static energy of sublimation, in kJ/mol", "methods_and_checks": ["Plane-wave PAW DFT in VASP 6.6.1, at 520 eV, without spin–orbit coupling. rev-vdW-DF2 relaxed the crystal, with its cell and in its starting symmetry unless a mode at Γ proved clearly unstable, and the free molecule. r²SCAN-D4, r²SCAN+rVV10 and, in all but the dearest crystals, PBE0-D4 are single points on those structures. The compound is taken to stay this crystal and to evaporate whole: melting, other crystal forms, the loss of a ligand and decomposition weren't calculated, so a value doesn't show that it can be sublimed. In a check against measurements, rev-vdW-DF2 met our marks for enthalpies and temperatures, but missed our mark for changes between like compounds. They're mostly halides, carbonyls, cyclopentadienyls and β-diketonates, with no amide or alkoxide. Some vibrations, single points and gases' shapes were redone after its first scores. On 69 measured crystals the enthalpy's mean error was 13% in rev-vdW-DF2, 13% in r²SCAN-D4, 19% in r²SCAN+rVV10 and 11% in PBE0-D4, with biases of +8%, +3%, +17% and +3%. Part of that is the measurements', as two of one compound differ by 13% on average, in the 39 that have several. In rev-vdW-DF2 the change between 92 like pairs was off by 14 kJ/mol (81% of its mean size), with the right sign in 40 of the 53 changes of 10 kJ/mol or more. On 29, the kelvins at which a measured pressure is reached were off by 8%, 12%, 8% and 12%, in that order of methods, and the pressures by a mean 1.0, 1.6, 1.0 and 1.7 powers of ten. For the 16 metal-organics, hypothetical packings included, log10 of the calculated pressure over the measured one averaged +1.2, +1.9, +0.1 and +2.4, and 9 M(acac)3's entropies of sublimation were 12 to 20% too high, which r²SCAN+rVV10's high enthalpies offset. Hypothetical packings were off by 24% in 25 enthalpies and 15% in 6 temperatures, in rev-vdW-DF2. The worst temperature, ZrBr4's, was off by -44%."], "members": [{"member": "Y(hfac)3(C4H6N2)2 in C2/c, hypothetical, packed as its analogue in COD 7227425", "note": "Free Y(hfac)3(C4H6N2)2 has 3 modes under 15 cm⁻¹ in size. Unless it's only a group's turning, such a mode swings too far in the harmonic model, and each may overstate the pressure two to four times.", "rev-vdW-DF2": 165.5, "r²SCAN-D4": 161.8, "r²SCAN+rVV10": 194.2, "PBE0-D4": 146.2}, {"member": "Dy(hfac)3(C4H6N2)2 in C2/c, COD 7227425", "note": "The relaxed volume is unusually far from the measured one. Free Dy(hfac)3(C4H6N2)2 has 2 modes under 15 cm⁻¹ in size. Unless it's only a group's turning, such a mode swings too far in the harmonic model, and each may overstate the pressure two to four times.", "rev-vdW-DF2": 165.8, "r²SCAN-D4": 162.1, "r²SCAN+rVV10": 194.4, "PBE0-D4": 147.3}], "agreement": {"margin": 2.0, "all methods": {"on_each_member's_sign": {"agree": 2, "disagree": 0}, "on_each_pair's_order": {"agree": 0, "disagree": 0, "too_close_to_tell": 1}}, "r²SCAN-D4 against rev-vdW-DF2": {"on_each_member's_sign": {"agree": 2, "disagree": 0}, "on_each_pair's_order": {"agree": 0, "disagree": 0, "too_close_to_tell": 1}, "mean_difference": -3.7, "mean_absolute_difference_as_percent_of_the_mean_size": 2.2, "mean_absolute_difference_in_changes_between_members_as_percent_of_their_mean_size": null}, "r²SCAN+rVV10 against rev-vdW-DF2": {"on_each_member's_sign": {"agree": 2, "disagree": 0}, "on_each_pair's_order": {"agree": 0, "disagree": 0, "too_close_to_tell": 1}, "mean_difference": 28.6, "mean_absolute_difference_as_percent_of_the_mean_size": 17.3, "mean_absolute_difference_in_changes_between_members_as_percent_of_their_mean_size": null}, "PBE0-D4 against rev-vdW-DF2": {"on_each_member's_sign": {"agree": 2, "disagree": 0}, "on_each_pair's_order": {"agree": 0, "disagree": 0, "too_close_to_tell": 1}, "mean_difference": -18.9, "mean_absolute_difference_as_percent_of_the_mean_size": 11.4, "mean_absolute_difference_in_changes_between_members_as_percent_of_their_mean_size": null}}}, {"quantity": "the temperature at which the crystal's vapour pressure is 133 Pa, in K", "methods_and_checks": ["Plane-wave PAW DFT in VASP 6.6.1, at 520 eV, without spin–orbit coupling. rev-vdW-DF2 relaxed the crystal, with its cell and in its starting symmetry unless a mode at Γ proved clearly unstable, and the free molecule. r²SCAN-D4, r²SCAN+rVV10 and, in all but the dearest crystals, PBE0-D4 are single points on those structures. The compound is taken to stay this crystal and to evaporate whole: melting, other crystal forms, the loss of a ligand and decomposition weren't calculated, so a value doesn't show that it can be sublimed. Every method shares rev-vdW-DF2's harmonic vibrations. The crystal has no thermal expansion or disorder, which overstates the entropy of sublimation and the pressure. The gas is ideal, with one conformer and any mirror image. Above its melting point the real pressure is the liquid's, which is lower. In a check against measurements, rev-vdW-DF2 met our marks for enthalpies and temperatures, but missed our mark for changes between like compounds. They're mostly halides, carbonyls, cyclopentadienyls and β-diketonates, with no amide or alkoxide. Some vibrations, single points and gases' shapes were redone after its first scores. On 69 measured crystals the enthalpy's mean error was 13% in rev-vdW-DF2, 13% in r²SCAN-D4, 19% in r²SCAN+rVV10 and 11% in PBE0-D4, with biases of +8%, +3%, +17% and +3%. Part of that is the measurements', as two of one compound differ by 13% on average, in the 39 that have several. In rev-vdW-DF2 the change between 92 like pairs was off by 14 kJ/mol (81% of its mean size), with the right sign in 40 of the 53 changes of 10 kJ/mol or more. On 29, the kelvins at which a measured pressure is reached were off by 8%, 12%, 8% and 12%, in that order of methods, and the pressures by a mean 1.0, 1.6, 1.0 and 1.7 powers of ten. For the 16 metal-organics, hypothetical packings included, log10 of the calculated pressure over the measured one averaged +1.2, +1.9, +0.1 and +2.4, and 9 M(acac)3's entropies of sublimation were 12 to 20% too high, which r²SCAN+rVV10's high enthalpies offset. Hypothetical packings were off by 24% in 25 enthalpies and 15% in 6 temperatures, in rev-vdW-DF2. The worst temperature, ZrBr4's, was off by -44%."], "members": [{"member": "Y(hfac)3(C4H6N2)2 in C2/c, hypothetical, packed as its analogue in COD 7227425", "note": "Free Y(hfac)3(C4H6N2)2 has 3 modes under 15 cm⁻¹ in size. Unless it's only a group's turning, such a mode swings too far in the harmonic model, and each may overstate the pressure two to four times.", "rev-vdW-DF2": 394.0, "r²SCAN-D4": 385.0, "r²SCAN+rVV10": 468.0, "PBE0-D4": 346.0}, {"member": "Dy(hfac)3(C4H6N2)2 in C2/c, COD 7227425", "note": "The relaxed volume is unusually far from the measured one. Free Dy(hfac)3(C4H6N2)2 has 2 modes under 15 cm⁻¹ in size. Unless it's only a group's turning, such a mode swings too far in the harmonic model, and each may overstate the pressure two to four times.", "rev-vdW-DF2": 400.0, "r²SCAN-D4": 391.0, "r²SCAN+rVV10": 474.0, "PBE0-D4": 353.0}], "agreement": {"margin": 5.0, "all methods": {"on_each_member's_sign": {"agree": 2, "disagree": 0}, "on_each_pair's_order": {"agree": 1, "disagree": 0}}, "r²SCAN-D4 against rev-vdW-DF2": {"on_each_member's_sign": {"agree": 2, "disagree": 0}, "on_each_pair's_order": {"agree": 1, "disagree": 0}, "mean_difference": -9.0, "mean_absolute_difference_as_percent_of_the_mean_size": 2.3, "mean_absolute_difference_in_changes_between_members_as_percent_of_their_mean_size": 0.0}, "r²SCAN+rVV10 against rev-vdW-DF2": {"on_each_member's_sign": {"agree": 2, "disagree": 0}, "on_each_pair's_order": {"agree": 1, "disagree": 0}, "mean_difference": 74.0, "mean_absolute_difference_as_percent_of_the_mean_size": 18.6, "mean_absolute_difference_in_changes_between_members_as_percent_of_their_mean_size": 0.0}, "PBE0-D4 against rev-vdW-DF2": {"on_each_member's_sign": {"agree": 2, "disagree": 0}, "on_each_pair's_order": {"agree": 1, "disagree": 0}, "mean_difference": -47.5, "mean_absolute_difference_as_percent_of_the_mean_size": 12.0, "mean_absolute_difference_in_changes_between_members_as_percent_of_their_mean_size": 16.7}}}]}